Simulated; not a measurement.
{"formula": "SrY12Co6", "space_group": "Im-3", "property": "magnetic ground state among collinear orders", "method": {"name": "r²SCAN", "program": "dft", "known_error": "On metals of V to Ni other than oxides and halides in our tests, it told rightly whether a magnet has a net moment or is an antiferromagnet in 82 of 96, made strong magnets' net moments 14% too large on average, and gave moments to 13 of 22 that have no magnetic order. Its competing phases and elements may have used any of our builds. Put on one zero, their energies agreed within 0.13 meV per atom in nine of ten, but about one magnetic run in fifty ended in another state."}, "notes": ["The moments are spins alone, and a site's is that within a sphere whose radius is about 0.4 of its atom's shortest bond.", "Moments that are too large can reverse the polarisation's sign, as they do in iron.", "r²SCAN puts the magnetic metals Cr, Fe and Co too low in energy beside many of their compounds, so one that has been made can seem unstable, most of all where that element is among its competing phases.", "In our tests r²SCAN made most magnetic metals' net moments too large, a few by over half. A weak moment can be several times too large, and even a large one may not be real."], "caution": "Some of these results are doubtful; see the notes after them.", "values": {"magnetic_order": "ferromagnetic", "kind_of_order_is_decided_in_this_method": true, "net_moment_μB_per_formula_unit": 1.58, "magnetisation_T": 0.037, "site_moments_μB": {"Y": -0.11, "Sr": 0.14, "Co": 0.93}, "spin_polarisation_at_fermi_level_percent": -4, "list_of_orders": [{"order": "parallel spins", "energy_meV_per_magnetic_atom": 0}, {"order": "spins opposed in 1/3 of the Co–Co pairs at 4.04 Å", "energy_meV_per_magnetic_atom": 16.4}, {"order": "spins opposed in 2/3 of the Co–Co pairs at 4.04 Å", "energy_meV_per_magnetic_atom": 22}, {"order": "spins opposed in all of the Co–Co pairs at 4.04 Å", "energy_meV_per_magnetic_atom": 30}]}, "structure": {"cell": {"a": 9.965}, "sites": [["Y", "24g", 0, 0.1943, 0.3154], ["Sr", "2a", 0, 0, 0], ["Co", "12e", 0.1094, 0, 0.5]], "relaxed_in": "r²SCAN", "starting_structure": "a guess, made by putting other elements into a known structure and scaling its cell"}, "ground_state": {"method": "r²SCAN", "program": "dft", "energy_above_hull_meV_per_atom": 85}, "notes_on_the_results": {"notes": ["By their coarse meshes of k-points, the list's energies can be several meV off.", "The polarisation is averaged over about 0.1 eV, and is negative since it favours the minority spin.", "This is the lowest state found from seven collinear starts. The list's distances and energies, per Co, are from rougher runs with fewer k-points, on the structure relaxed from parallel spins. With the two compared states relaxed and with the full k-points, the best other state lies 17.2 meV per Co higher. The list leaves out further states, from +44 up."]}}